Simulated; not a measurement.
{"formula": "Ni2NbAl", "space_group": "Fm-3m", "property": "relaxed structure and ground state", "method": {"name": "BLYP", "program": "dft", "in_general": "The crystal is relaxed with density functional theory in a plane-wave PAW code, using BLYP, a GGA functional, with spin. DFT starts from a learned potential's guess (PET-MAD or PET-OMat) where that lies near the starting structure, and from the starting structure too where the guess goes far. A few collinear magnetic orders are tried wherever a moment survives, and the relaxation keeps the starting symmetry unless such an order lowers it. All this is at 0 K, for perfectly ordered crystals, without zero-point energy, spin–orbit coupling, a Hubbard U or long-range dispersion forces."}, "values": {"volume_Å3_per_atom": 13.95, "density_g_per_cm3": 7.06, "formation_energy_eV_per_atom": -0.446, "band_gap_eV": 0.0, "magnetic_order": "none"}, "structure": {"cell": {"a": 6.066}, "sites": [["Ni", "8c", 0.25, 0.25, 0.25], ["Nb", "4a", 0, 0, 0], ["Al", "4b", 0.5, 0.5, 0.5]], "relaxed_in": "BLYP", "starting_structure": "a calculated one from the Materials Project", "before_relaxation": {"space_group": "Fm-3m", "cell": {"a": 5.961}, "sites": [["Ni", "8c", 0.25, 0.25, 0.25], ["Nb", "4a", 0, 0, 0], ["Al", "4b", 0.5, 0.5, 0.5]]}}, "notes_on_the_results": {"notes": ["Relaxed Ni₂NbAl: space group Fm-3m, 4 atoms in the primitive cell, 13.95 Å³ per atom, 7.06 g/cm³", "Neighbours: Ni has 4 Nb at 2.63 Å, 4 Al at 2.63 Å and 6 Ni at 3.03 Å. Nb has 8 Ni at 2.63 Å and 6 Al at 3.03 Å. Al has 8 Ni at 2.63 Å and 6 Nb at 3.03 Å.", "Formation energy: −0.446 eV per atom, from ferromagnetic fcc Ni (space group Fm-3m), bcc Nb (space group Im-3m) and fcc Al (space group Fm-3m).", "Magnetism: no moments. No lower state came from starting with parallel or opposed spins.", "Band gap (BLYP): none, so it is a metal. The density of states at the Fermi level, averaged over about 0.1 eV, is 0.60 per eV per atom."]}, "run_times": {"this_calculation": ["BLYP single point, 15 runs: from 3 s (4 atoms, 8×8×8 k-mesh, spin-polarised, light settings) to 7 s (8 atoms, 256 k-points, spin-polarised, light settings) on 4 vCPUs (AMD EPYC), summing to 79 s.", "BLYP relaxation, 2 runs (4 atoms): 5 s (9×9×9 k-mesh, 5 steps) and 8 s (16×16×16 k-mesh, 4 steps) on 4 vCPUs (AMD EPYC).", "BLYP single point with band energies (4 atoms, 9×9×9 k-mesh, bands at 132 k-points): 5 s on 4 vCPUs (AMD EPYC).", "Together these used 6.5 vCPU-minutes."]}}